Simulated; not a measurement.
{"formula": "Au2SnTe3", "space_group": "C2/m", "property": "Bader charges", "method": {"name": "r²SCAN+rVV10, with Bader's analysis of the density", "program": "our DFT code", "known_error": "In our tests on over 100 crystals, our DFT code's and VASP's mean charges of an element differed by 0.01 e in the median, and by about 0.3 e at most, in perchlorates, where our DFT code's match a calculation with all the electrons."}, "notes": ["Sites are numbered by element in the order of the structure's list, and are given only where an element's atoms differ by 0.05 e or more.", "A Bader charge is not an oxidation state: in a salt it's usually smaller, and in an alloy it also counts how the atoms share the space.", "Our own script averages the atoms' charges, and gives any maximum of the density on a bond between two like atoms of a non-metal or metalloid to those atoms.", "Electrons between the atoms, as in an electride, count as an atom's unless the density has a maximum there.", "The values leave out spin–orbit coupling."], "caution": "The crystal's structure or ground state is in some doubt; see the notes after the results.", "structure": {"cell": {"a": 23.105, "b": 4.259, "c": 7.29, "beta": 95.72}, "sites": [["Au", "4i", 0.0393, 0, 0.1595], ["Au", "4i", 0.3144, 0, 0.6652], ["Sn", "4i", 0.3451, 0, 0.0271], ["Te", "4i", 0.084, 0, 0.8099], ["Te", "4i", 0.2625, 0, 0.2988], ["Te", "4i", 0.428, 0, 0.6266]], "relaxed_in": "r²SCAN+rVV10", "starting_structure": "a calculated one from the Alexandria database"}, "values": {"mean_charges_e": {"Au": -0.29, "Sn": 0.77, "Te": -0.06}, "charges_of_unlike_sites_e": {"Au1": -0.25, "Au2": -0.33, "Te1": -0.2, "Te2": -0.11, "Te3": 0.13}, "mean_basin_volumes_Å3": {"Au": 25.9, "Sn": 24.6, "Te": 34.0}}, "ground_state": {"method": "r²SCAN+rVV10", "program": "our DFT code", "energy_above_hull_meV_per_atom": 120, "magnetic_order": "none"}, "notes_on_the_results": {"notes": ["The remaining notes are on the crystal's structure and ground state.", "Another structure of this formula, one built by analogy in space group Cc, lies 12 meV per atom below the crystal."]}, "run_times": {"this_property": ["Our DFT code, r²SCAN+rVV10 single point with Bader charges (12 atoms, 288 k-points): 38 s on 16 vCPUs (Intel Xeon)."]}}